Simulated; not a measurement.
{"formula": "K2Mg2O3", "space_group": "P2_1/c", "property": "orbital make-up of the electronic states", "method": {"name": "r²SCAN, with Löwdin's projections of the states", "program": "our DFT code", "known_error": "In our tests on 61 crystals, our DFT code and VASP agreed within 0.05 eV on a centre and 1 point on a share nine times in ten, but another choice of orbitals often changes a share by 10 to 60% of itself, and typically moves a centre by 0.1 eV, or by 0.3 for an early metal's d and 0.7 for a metal's p."}, "notes": ["Our DFT code projects the states on free atoms' orbitals, made orthogonal by Löwdin's method, and our own script averages over energy, so counts and shares are approximate.", "A shell's centre is the mean energy of the middle 80% of its filled states, over all its element's atoms, and its marks are the means around their 10% and 90% points. Its count includes its share of the bonds, so a formally empty shell has one too.", "What a shell has below the lowest energy that is counted, as in the 2s bands of N, O and F, is left out, so its count can be short.", "Energies are from the valence-band top, and states are counted down to −12 eV, or −17 for K 3p. A shell may have gaps between its marks, so its centre is a mean and needn't be a level. Weight in a distant band can pull a mark far out, and the centre too.", "The shares of the highest filled and the lowest empty state are means over any states that are degenerate with them. Those within 0.3 eV can differ, since a flatter band nearby can outweigh that state.", "The remaining notes are on the crystal's structure and ground state.", "The gap in r²SCAN is typically 20 to 30% too narrow, by our tests."], "caution": "Some of these results are doubtful; see the notes after them.", "structure": {"cell": {"a": 5.864, "b": 6.195, "c": 6.315, "beta": 113.79}, "sites": [["K", "4e", 0.1794, 0.1286, 0.4275], ["Mg", "4e", 0.3371, 0.6071, 0.576], ["O", "2a", 0, 0, 0], ["O", "4e", 0.4171, 0.6427, 0.2948]], "relaxed_in": "r²SCAN", "starting_structure": "a calculated one from the Materials Project"}, "values": {"filled_shells": {"K 3p": {"electrons_per_atom": 6.0, "centre_eV": -12.3, "lower_mark_eV": -12.9, "upper_mark_eV": -12.0}, "O 2p": {"electrons_per_atom": 5.5, "centre_eV": -1.07, "lower_mark_eV": -2.4, "upper_mark_eV": -0.2}}, "shares_within_0.3_eV_of_the_valence_band_top_percent": {"O 2p": 95, "the rest": 5}, "shares_within_0.3_eV_of_the_conduction_band_bottom_percent": {"O 2p": 3, "the rest": 97}, "shares_of_the_highest_filled_state_percent": {"O 2p": 96, "the rest": 4}, "shares_of_the_lowest_empty_state_percent": {"the rest": 100}}, "ground_state": {"method": "r²SCAN", "program": "our DFT code", "energy_above_hull_meV_per_atom": 23, "magnetic_order": "none"}, "notes_on_the_results": {"notes": ["The highest energy at which K 3p holds most of the states is −11.92 eV, and the next band begins 8.60 eV above that.", "The rest of the states lies in shells that aren't named, such as most elements' outer s, or in no orbital, as between the atoms. At the conduction-band bottom it is so large that the named shells are a poor description. Most metals' empty p shells aren't projected on, so their neighbours' counts and shares take in part of that weight.", "The remaining notes are on the crystal's structure and ground state.", "Learned potentials relaxed some other structures of this formula and put them higher, and DFT didn't calculate them, so one may still be lower."]}, "run_times": {"this_property": ["Our DFT code, r²SCAN single point with density of states (14 atoms, 100 k-points, 990-point k-mesh for the density of states): 25 s on 16 vCPUs (Intel Xeon)."]}}